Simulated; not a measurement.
{"formula": "CaLaPt8B2", "space_group": "P6/mmm", "property": "Bader charges", "method": {"name": "r²SCAN, with Bader's analysis of the density", "program": "our DFT code", "known_error": "In our tests on over 100 crystals, our DFT code's and VASP's mean charges of an element differed by 0.01 e in the median, and by about 0.3 e at most, in perchlorates, where our DFT code's match a calculation with all the electrons."}, "notes": ["A Bader charge is not an oxidation state: in a salt it's usually smaller, and in an alloy it also counts how the atoms share the space.", "Our own script averages the atoms' charges, and gives any maximum of the density on a bond between two like atoms of a non-metal or metalloid to those atoms.", "Electrons between the atoms, as in an electride, count as an atom's unless the density has a maximum there.", "The values leave out spin–orbit coupling."], "structure": {"cell": {"a": 5.487, "c": 7.623}, "sites": [["Ca", "1a", 0, 0, 0], ["La", "1b", 0, 0, 0.5], ["Pt", "2c", "1/3", "2/3", 0], ["Pt", "6i", 0.5, 0, 0.2993], ["B", "2d", "1/3", "2/3", 0.5]], "relaxed_in": "r²SCAN", "starting_structure": "a calculated one from the Open Quantum Materials Database"}, "values": {"mean_charges_e": {"Ca": 1.49, "La": 1.74, "Pt": -0.48, "B": 0.31}, "mean_basin_volumes_Å3": {"Ca": 13.9, "La": 18.7, "Pt": 19.2, "B": 6.3}}, "ground_state": {"method": "r²SCAN", "program": "our DFT code", "energy_above_hull_meV_per_atom": 84, "magnetic_order": "none"}, "notes_on_the_results": {"notes": ["The remaining notes are on the crystal's structure and ground state.", "The crystal lies 84 meV per atom above another structure of this formula, one from OQMD in space group P6/mmm too but with its atoms arranged differently."]}, "run_times": {"this_property": ["Our DFT code, r²SCAN single point with Bader charges (12 atoms, 567 k-points): 42 s on 4 vCPUs (Intel Xeon)."]}}